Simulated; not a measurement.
{"formula": "LaMg4Cu2", "space_group": "P4_2/mnm", "property": "Bader charges", "method": {"name": "r²SCAN, with Bader's analysis of the density", "program": "our DFT code", "known_error": "In our tests on over 100 crystals, our DFT code's and VASP's mean charges of an element differed by 0.01 e in the median, and by about 0.3 e at most, in perchlorates, where our DFT code's match a calculation with all the electrons."}, "notes": ["A Bader charge is not an oxidation state: in a salt it's usually smaller, and in an alloy it also counts how the atoms share the space.", "Our own script averages the atoms' charges, and gives any maximum of the density on a bond between two like atoms of a non-metal or metalloid to those atoms.", "Electrons between the atoms, as in an electride, count as an atom's unless the density has a maximum there."], "structure": {"cell": {"a": 8.063, "c": 4.538}, "sites": [["La", "2a", 0, 0, 0], ["Mg", "8i", 0.1646, 0.5841, 0], ["Cu", "4f", 0.2711, 0.2711, 0]], "relaxed_in": "r²SCAN", "starting_structure": "a calculated one from the Alexandria database"}, "values": {"mean_charges_e": {"La": 1.3, "Mg": 1.25, "Cu": -3.16}, "mean_basin_volumes_Å3": {"La": 26.2, "Mg": 9.1, "Cu": 42.4}}, "ground_state": {"method": "r²SCAN", "program": "our DFT code", "energy_above_hull_meV_per_atom": 28, "magnetic_order": "none"}, "run_times": {"this_property": ["Our DFT code, r²SCAN single point with Bader charges (14 atoms, 300 k-points): 46 s on 4 vCPUs (AMD EPYC)."]}}